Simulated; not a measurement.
{"title": "A matched pair for the selective deposition of Ru: Ru(EtCp)₂, with Si(nBu)(OH)₃ as the inhibitor, on Ru(0001) and on Si₃N₄", "precursor": "Ru(EtCp)₂ [bis(ethylcyclopentadienyl)ruthenium]", "inhibitor": "Si(nBu)(OH)₃ [butyltrihydroxysilane]", "co-reactant": "H₂ [hydrogen]", "series": ["Selective deposition: Ru(EtCp)₂ [bis(ethylcyclopentadienyl)ruthenium], after each inhibitor, on two surfaces. The first is bare Ru(0001), and the second is amorphous Si₃N₄ with 4.3 NH₂ and 4.3 NH per nm²"], "method": "Plane-wave PAW DFT, on periodic slabs. Learned potentials quenched any glass and proposed the poses and paths, and r²SCAN+rVV10 refined the lowest, so it gives the structures, bond lengths and charges. The other functionals' energies are single points on those structures, with hybrids only where the slab has a gap. A lower pose or path may exist, and only a few sorts of first reaction were searched. On a layer those were up to three sorts at what is left of the surface, and one attack on the inhibitor.", "known_errors": "Such calculations failed our test of whether they predict a measured selectivity. A kinetic rule, which we fixed beforehand, turned their energies into a call of growth on one surface, on the other, or with no selectivity. It was right for 22 of 50 published cases (44%), where always saying “no selectivity” is right for 25. Of the 25 selective cases it got 6 and had 3 backwards, and it called 9 of the other 25 selective. Where all the functionals agreed it was right for 19 of 38. On 24 further cases it got 11, as does that same guess. This tests the slabs, the energies and that rule together, and says nothing of any one energy's accuracy. The simpler comparisons of rates that are given here weren't tested themselves, and neither they nor the methods' agreement should be read as a forecast of whether or where a film grows. Each surface is one small, ideal patch, which is taken to stay as it is. A rate is that of the most reactive site that was found, however scarce, so a face with few such sites can seem as reactive as one with many. Steps, grain boundaries, dirt, later reactions, the precursor's decomposition in the gas and the growth of nuclei are left out, so a ratio of first steps' rates isn't a film's selectivity. This method's transition states missed our check against measurements: r²SCAN+rVV10 put 18 of 19, mostly of small molecules on silicon and metals, lower against the gas than experiments do, and was off by 0.38 eV on average (76% of their mean size, or 3.7 decades in a rate at 250 °C), and rev-vdW-DF2 by 0.30 eV (59%). A second check judged r²SCAN+rVV10's mean errors by pass marks that we fixed beforehand. Its measurements are mostly of small molecules, and its desorptions mostly of weakly bound ones, near 200 K. The 55 free-energy barriers to desorption from metals were 22% off, mostly too high, which passes, but is no better than guessing one value for all (rev-vdW-DF2 was 30% off, mostly too low, and misses). Without Au and Ag r²SCAN+rVV10's error is 32%, which would miss. The 31 on bare oxides and graphite were 18% off, which passes (rev-vdW-DF2 was 29% off, and misses). The 20 prefactors of desorption were 1.5 decades off, mostly too high, which only just passes, but is no better than guessing one value for all. The 16 free-energy barriers to a first reaction on metals were 26% off, mostly too low, which misses (rev-vdW-DF2 was 26% off, mostly too low, and misses). The 14 free-energy barriers to a layer's decomposition on metals were 51% off, mostly too high, which misses, and is no better than guessing one value for all (rev-vdW-DF2 was 50% off, and misses). The worst was four times too high, in a perfect layer that left its fragments no free site, and 3 more layers gave no value. The 10 chances that a precursor reacts at a collision were 4.2 decades off, too high in 8, which misses, and is no better than guessing one value for all (rev-vdW-DF2 was 4.0 decades off, too high in 8, and misses). About half of those references are our estimates from the dose that saturates a face, whereas the calculation is for its best site. The 12 chances that H₂ or CH₄ reacts at a collision with a metal were 1.6 decades off, too high in 12, which passes (rev-vdW-DF2 was 1.0 decades off, too high in 10, and passes). The 43 full layers' densities were 27% off, which misses. On metals the outcome was right for 42 of 43 molecules that react on heating, and 18 of 27 that leave whole, which misses. Another 5 of its slowest cases hadn't ended. No rate was checked for a precursor of Mo, Ru or Hf, on a native oxide, or for any precursor on a layer. The Si₃N₄ slab isn't in its lowest form. The values here count from the slab as it was prepared, unless they say otherwise.", "definitions": "Energies are electronic ones, in eV, with no zero-point term. A binding energy, a top and a reaction energy count from the surface and the molecule apart, and are negative where they lie lower. A reaction's top is its highest saddle, or what stands in for one, and its products may lie higher still. Its barrier is that top above the whole molecule's bound state, as it's given. No barrier was searched between that state and the gas or a path's start, so the desorption barrier is taken as the binding's size. A reaction's values are those of the site where its path was followed, and its product may lie lower at another. A table of the fastest reaction's rates takes each method's own fastest at each temperature. But on a layer each reaction's way in from the gas was followed too, and gives the top where it's the harder step. A layer's loss counts from the intact layer, with any co-reactant apart. It's that of one of the better-held molecules, so a weaker one may go sooner, and the last ones later. A method that has no value for it is given r²SCAN+rVV10's in the fates. Those and the uptakes are a freshly dosed layer's, before any co-reactant. A star marks what is bound to the surface, and ·H a molecule or ligand that has taken up a hydrogen.", "rates": {"about": "Rates are by transition-state theory, from each named method's energies on r²SCAN+rVV10's structures, with a value for each temperature. The spread is the range of the methods' logarithms. rev-vdW-DF2 and optB88-vdW are close kin, so their agreement shows little. Gases are ideal, with their translation, rigid rotation, symmetry number and spin. Calculated vibrations are r²SCAN+rVV10's harmonic ones, of the whole molecule and of the surface's light atoms that it engages. A small imaginary one counts as real, and any under 50 cm⁻¹ is raised to that. Estimated vibrations come from a rule of ours, which turns a gas's rigid motions into soft vibrations and is fitted to calculated ones, so their prefactors are only typical ones. On 919 calculated states, most of them outside that fit, it misses the free energy's thermal part by 12% on average (about 13-fold in a rate at 280 °C), and by far more with bulky ligands, so it's shifted to match a like calculated state where there is one. For a bulky precursor that is bonded or reacting on an insulator's layer, that shift instead comes from fits of ours to how tightly its structure is held, made on about 4,000 calculated states. With each face left out in turn, they miss those states' thermal part by 5% on average (about threefold in a rate at 250 °C). They're less sure in the most crowded states, and at a top that is no saddle. On a conductor's layer the same fits are used, and are less sure, since they were made on insulators. They're corrected there by half of their mean miss on the clean face, for that precursor or else for others. Every site is taken to cover 0.2 nm², to match the calculated one, to ignore its neighbours and to trap each molecule that strikes it while it's empty. Desorption follows from that by detailed balance. “At once” marks a constant over kT/h, about 10¹³ s⁻¹, where this theory fails and no spread is given. A reaction's rate is how fast an unreacted site is converted for good, if that were its only reaction. A product can fall back until its by-product leaves, or until a further step uses it up, which is assumed to take a second. Only the time that a site spends unreacted is counted, so a rate can exceed that step's. A layer's group that leaves as a molecule counts as lost only once it's in the gas. An H atom that splits off an arriving molecule on a metal is assumed not to return. The rate includes the wait for a molecule, so it can't exceed the collisions, and methods that all reach that limit may still differ on the barrier. Tunnelling, other conformers and a weakly bound molecule's free gliding are left out, so the spread isn't the whole error. These are single steps on an ideal face, and not rates of growth.", "celsius": [150, 250, 350], "pressures_Pa": {"precursor": 10, "inhibitor": 100, "co-reactant": 100}}, "surfaces": {"Ru(0001)": {"is": "bare Ru(0001)", "work_function_eV": {"r²SCAN+rVV10": 5.15}}, "Si₃N₄": {"is": "amorphous Si₃N₄ with 4.3 NH₂ and 4.3 NH per nm²", "note": "This is one patch of 1.2 nm² of one glass, whose sites differ from each other and from other patches'. Its top has tetrahedra that share an edge, which may be unusually reactive.", "slab's_band_edges_from_the_vacuum_eV": {"r²SCAN+rVV10": {"highest_filled": -4.53, "lowest_empty": -0.76}, "HSE06-D3(BJ)": {"highest_filled": -5.15, "lowest_empty": -0.75}}}}, "precursor_on_the_clean_surfaces": {"Ru(0001)": {"cell": "1.01 nm², 64 atoms before the gas, 3×3 k-points and 510 eV", "doubts": ["Some of these results are doubtful; see the notes after them."], "whole_molecule": {"held_by": "3 bonds between its Ru and the face's Ru and 5 bonds between its C and the face's Ru", "shortest_distances_Å": {"its Ru to the face's Ru": 2.56, "its C to the face's Ru": 2.14}, "its_most_stretched_bond": "Ru–C, by 114%", "bader_charge_of_the_bound_molecule_e": -0.38, "binding_energy_eV": {"r²SCAN+rVV10": -3.15, "rev-vdW-DF2": -2.7, "optB88-vdW": -2.62, "spread": "0.53 eV (17%)"}, "vibrations": "calculated", "desorption": {"log10_prefactor_per_second_at_250_C": 18.1, "log10_rate_constant_per_second": {"r²SCAN+rVV10": [-20.3, -13.0, -8.0], "rev-vdW-DF2": [-15.0, -8.6, -4.3], "optB88-vdW": [-14.0, -7.9, -3.7], "spread": [6.3, 5.1, 4.3]}}}, "fastest_reaction_by_r²SCAN+rVV10_at_250_C": {"equation": "Ru(EtCp)₂ → C₁₄H₁₇Ru* + H*, by C–H scission", "doubts": ["Its top is the highest structure on the lowest way through all that DFT's search calculated, and may be no true saddle.", "Some of these results are doubtful; see the notes after them."], "sort": "scission of one of its C–H bonds", "lengths_at_its_top_Å": {"C–H, parting": 1.44}, "bader_charge_of_the_gas's_atoms_at_its_end_e": -0.59, "reaction_energy_eV": {"r²SCAN+rVV10": -3.94, "rev-vdW-DF2": -3.44, "optB88-vdW": -3.31, "spread": "0.63 eV (16%)"}, "vibrations": "calculated", "log10_prefactor_per_second_at_250_C": 13.0, "notes_on_the_results": {"doubts": ["An approximate top stands in for its transition state, so its rate is rough.", "On its path the molecule comes near its periodic image, so the values include that contact."]}}, "other_reactions": [{"equation": "Ru(EtCp)₂ → Ru(EtCp)* + EtCp*", "no_result": "DFT followed it, but its top, its product or its rate was unsound, so its values are left out. As calculated it wasn't clearly faster than those that are given, though it might be."}], "notes_on_the_results": {"doubts": ["The bound molecule comes within 2.3 Å of its periodic image, so its energy includes that contact.", "The bound molecule has a bond far longer than in the gas (Ru–C, by 114%), so it's only loosely called whole. Its binding, and the barriers that count from it, are those of a molecule that has already opened or partly come apart."]}}, "Si₃N₄": {"cell": "1.16 nm², 105 atoms before the gas, 1×1 k-points and 510 eV", "doubts": ["Some of these results are doubtful; see the notes after them."], "whole_molecule": {"held_by": "no bond or hydrogen bond, going by distances", "shortest_distances_Å": {"its H to the face's Si": 2.65}, "bader_charge_of_the_bound_molecule_e": -0.01, "binding_energy_eV": {"r²SCAN+rVV10": -0.91, "rev-vdW-DF2": -0.8, "optB88-vdW": -1.08, "HSE06-D3(BJ)": -1.05, "ωB97M-V": -1.04, "spread": "0.28 eV (31%)"}, "vibrations": "calculated", "desorption": {"log10_prefactor_per_second_at_250_C": 17.6, "log10_rate_constant_per_second": {"r²SCAN+rVV10": [8.0, 9.8, 11.0], "rev-vdW-DF2": [9.3, 10.9, 12.0], "optB88-vdW": [6.0, 8.2, 9.7], "HSE06-D3(BJ)": [6.3, 8.5, 9.9], "ωB97M-V": [6.5, 8.6, 10.0], "spread": [3.3, 2.7, 2.3]}}}, "fastest_reaction_by_r²SCAN+rVV10_at_250_C": {"equation": "N–H* + Ru(EtCp)₂ → N–Ru(EtCp)* + EtCpH", "doubts": ["Some of these results are doubtful; see the notes after them."], "sort": "exchange of its EtCp with the face's N–H", "lengths_at_its_top_Å": {"N–H, parting": 1.43, "H–C, forming": 1.29, "Ru–N, forming": 2.11}, "reaction_energy_with_the_by_product_in_the_gas_eV": {"r²SCAN+rVV10": 1.74, "rev-vdW-DF2": 1.67, "optB88-vdW": 1.47, "HSE06-D3(BJ)": 1.69, "ωB97M-V": 1.82, "spread": "0.35 eV (20%)"}, "desorption_barrier_of_the_by_product_eV": {"r²SCAN+rVV10": 0.66, "rev-vdW-DF2": 0.56, "optB88-vdW": 0.74, "HSE06-D3(BJ)": 0.54, "ωB97M-V": 0.48, "spread": "0.26 eV (39%)"}, "vibrations": "calculated", "log10_prefactor_per_second_at_250_C": 12.3, "notes_on_the_results": {"doubts": ["A stretch of its way has no located saddle, and a higher one may lie there.", "A path with a saddle 0.18 eV lower was passed over, for its poorer product or its other stages."]}}, "notes_on_the_results": {"doubts": ["The bound molecule comes within 2.7 Å of its periodic image, so its energy includes that contact."]}}}, "inhibitor_on_the_clean_surfaces": {"Ru(0001)": {"cell": "1.01 nm², 64 atoms before the gas, 3×3 k-points and 540 eV", "whole_molecule": {"held_by": "2 bonds between its O and the face's Ru", "shortest_distances_Å": {"its O to the face's Ru": 2.26}, "bader_charge_of_the_bound_molecule_e": -0.01, "binding_energy_eV": {"r²SCAN+rVV10": -1.7, "rev-vdW-DF2": -1.33, "optB88-vdW": -1.43, "spread": "0.37 eV (22%)"}, "vibrations": "calculated", "desorption": {"log10_prefactor_per_second_at_250_C": 19.1, "log10_rate_constant_per_second": {"r²SCAN+rVV10": [-0.4, 3.4, 5.9], "rev-vdW-DF2": [4.0, 6.9, 8.8], "optB88-vdW": [2.8, 5.9, 8.0], "spread": [4.4, 3.5, 2.9]}}}, "fastest_reaction_by_r²SCAN+rVV10_at_250_C": {"equation": "Si(nBu)(OH)₃ → C₄H₁₁O₃Si* + H*, by O–H scission", "doubts": ["Some of these results are doubtful; see the notes after them."], "sort": "scission of its O–H bond", "lengths_at_its_top_Å": {"O–H, parting": 1.32}, "bader_charge_of_the_gas's_atoms_at_its_end_e": -0.88, "reaction_energy_eV": {"r²SCAN+rVV10": -2.53, "rev-vdW-DF2": -2.09, "optB88-vdW": -2.16, "spread": "0.44 eV (17%)"}, "vibrations": "calculated and estimated", "log10_prefactor_per_second_at_250_C": 12.8, "notes_on_the_results": {"doubts": ["Its reaction energy is that of a lower form of the product, to which no way was calculated."]}}, "other_reactions": [{"equation": "Si(nBu)(OH)₃ → Si(nBu)(OH)₂* + OH*", "r²SCAN+rVV10": {"reaction_energy_eV": -1.98}, "notes_on_the_results": {"doubts": ["At 250 °C its product mostly falls back."]}}, {"equation": "Si(nBu)(OH)₃ → C₄H₁₁O₃Si* + H*, by C–H scission", "doubts": ["Some of these results are doubtful; see the notes after them."], "r²SCAN+rVV10": {"reaction_energy_eV": -2.15}, "notes_on_the_results": {"doubts": ["On its path the molecule comes near its periodic image, so the values include that contact.", "Its reaction energy is that of a lower form of the product, to which no way was calculated."]}}]}, "Si₃N₄": {"cell": "1.16 nm², 105 atoms before the gas, 1×1 k-points and 540 eV", "whole_molecule": {"held_by": "2 hydrogen bonds between its H and the face's N and 1 hydrogen bond between its O and the face's H", "shortest_distances_Å": {"its H to the face's N": 1.81, "its O to the face's H": 2.09}, "its_most_stretched_bond": "O–H, by 4%", "bader_charge_of_the_bound_molecule_e": -0.1, "binding_energy_eV": {"r²SCAN+rVV10": -1.44, "rev-vdW-DF2": -1.32, "optB88-vdW": -1.54, "HSE06-D3(BJ)": -1.54, "ωB97M-V": -1.42, "spread": "0.22 eV (15%)"}, "vibrations": "calculated", "desorption": {"log10_prefactor_per_second_at_250_C": 20.2, "log10_rate_constant_per_second": {"r²SCAN+rVV10": [4.1, 7.2, 9.3], "rev-vdW-DF2": [5.7, 8.4, 10.3], "optB88-vdW": [3.0, 6.3, 8.5], "HSE06-D3(BJ)": [3.0, 6.3, 8.5], "ωB97M-V": [4.5, 7.5, 9.5], "spread": [2.7, 2.1, 1.8]}}}, "fastest_reaction_by_r²SCAN+rVV10_at_250_C": {"equation": "Si(nBu)(OH)₃ → C₄H₁₁O₃Si* + H*, by O–H scission, opening one of the face's Si–N bonds", "doubts": ["Some of these results are doubtful; see the notes after them."], "sort": "scission of its O–H bond", "lengths_at_its_top_Å": {"O–H, parting": 2.13, "N–Si, parting": 1.9, "H–N, forming": 1.02, "O–Si, forming": 2.43}, "bader_charge_of_the_gas's_atoms_at_its_end_e": -0.56, "reaction_energy_eV": {"r²SCAN+rVV10": -2.11, "rev-vdW-DF2": -1.93, "optB88-vdW": -2.19, "HSE06-D3(BJ)": -2.11, "ωB97M-V": -2.06, "spread": "0.26 eV (12%)"}, "vibrations": "calculated", "log10_prefactor_per_second_at_250_C": 12.3, "notes_on_the_results": {"doubts": ["On its path the molecule comes near its periodic image, so the values include that contact.", "Its reaction energy is that of a lower form of the product, to which no way was calculated."]}}, "other_reactions": [{"equation": "NH₂* + Si(nBu)(OH)₃ → C₄H₁₁O₃Si* + NH₃"}, {"equation": "N–H* + Si(nBu)(OH)₃ → N–Si(nBu)(OH)₂* + H₂O"}]}}, "inhibitor_layers": {"Ru(0001)": {"form": "a layer of SiC₄H₁₁O₃ from Si(nBu)(OH)₃, held by O–Ru bonds (Si(nBu)(OH)₃ → SiC₄H₁₁O₃* + ½ H₂)", "molecules_in_the_cell": 8, "molecules_per_nm2": 5.1, "height_Å": 8.7, "bonds_to_the_face": {"O–Ru": {"for_each_molecule": 2.6, "mean_Å": 2.19}}, "share_of_the_face_hidden_from_above": 1.0, "widest_opening_from_above_Å": 0.2, "widest_opening_with_one_missing_Å": 1.7, "energy_of_adding_the_first_eV": {"r²SCAN+rVV10": -1.85, "rev-vdW-DF2": -1.52, "optB88-vdW": -1.66, "spread": "0.33 eV (18%)"}, "loss_by_heat": {"equation": "2 SiC₄H₁₁O₃* → SiC₄H₁₂O₃* + C₄H₉ + SiHO₃*", "doubts": ["Some of these results are doubtful; see the notes after them."], "vibrations": "calculated and estimated", "log10_rate_of_crossing_its_top_per_molecule_per_second": {"r²SCAN+rVV10": [-17.4, -11.4, -7.4], "rev-vdW-DF2": [-16.5, -10.7, -6.8], "optB88-vdW": [-17.3, -11.3, -7.3], "spread": [0.9, 0.7, 0.6]}, "notes_on_the_results": {"doubts": ["By r²SCAN+rVV10 at 250 °C its product mostly falls back, so its rate of crossing is an upper limit on its decomposing by this path.", "In 2 SiC₄H₁₁O₃* → SiC₄H₁₂O₃* + C₄H₉ + SiHO₃* nothing was followed to the gas. Its products lie where the path ended, which may be far above their lowest places. So the molecule may decompose nearly as fast as it crosses that top."]}}}, "Si₃N₄": {"form": "a layer of SiC₄H₁₁O₃ from Si(nBu)(OH)₃, held by O–Si bonds, in place of some of the face's NH₂ (Si(nBu)(OH)₃ + NH₂* → SiC₄H₁₁O₃* + NH₃)", "molecules_in_the_cell": 4, "molecules_per_nm2": 3.4, "height_Å": 6.3, "bonds_to_the_face": {"O–Si": {"for_each_molecule": 1.0, "mean_Å": 1.63}}, "hydrogen_bonds": {"the face's N–H to its O": {"for_each_molecule": 0.8, "mean_Å": 2.15}, "its O–H to the face's N": {"for_each_molecule": 0.8, "mean_Å": 1.95}}, "share_of_the_face_hidden_from_above": 0.95, "widest_opening_from_above_Å": 1.1, "widest_opening_with_one_missing_Å": 4.2, "face's_protons_left_in_the_cell": {"N–H": 7}, "energy_of_adding_the_first_eV": {"r²SCAN+rVV10": -1.64, "rev-vdW-DF2": -1.54, "optB88-vdW": -1.74, "HSE06-D3(BJ)": -1.75, "ωB97M-V": -1.65, "spread": "0.21 eV (13%)"}, "loss_by_heat": {"equation": "C₄H₁₁O₃Si* + H* → C₄H₁₀ + H₂O₃Si*", "reaction_energy_with_the_by_product_in_the_gas_eV": {"r²SCAN+rVV10": 0.07, "rev-vdW-DF2": 0.13, "optB88-vdW": 0.28, "HSE06-D3(BJ)": 0.12, "ωB97M-V": 0.04, "spread": "0.24 eV"}, "vibrations": "calculated", "log10_rate_per_molecule_per_second": {"r²SCAN+rVV10": [-22.6, -15.9, -11.4], "rev-vdW-DF2": [-22.8, -16.1, -11.5], "optB88-vdW": [-23.7, -16.9, -12.2], "HSE06-D3(BJ)": [-23.9, -17.0, -12.3], "ωB97M-V": [-24.6, -17.5, -12.7], "spread": [2.0, 1.6, 1.3]}}, "loss_by_H₂": {"equation": "C₄H₁₁O₃Si* + H₂ → Si(nBu)(OH)₃ + H*", "reaction_energy_with_the_by_product_in_the_gas_eV": {"r²SCAN+rVV10": 2.5, "rev-vdW-DF2": 2.35, "optB88-vdW": 2.67, "HSE06-D3(BJ)": 2.47, "ωB97M-V": 2.47, "spread": "0.32 eV (13%)"}, "vibrations": "calculated", "log10_rate_per_molecule_per_second": {"r²SCAN+rVV10": [-30.7, -24.2, -19.8], "rev-vdW-DF2": [-30.2, -23.7, -19.4], "optB88-vdW": [-31.1, -24.5, -20.1], "HSE06-D3(BJ)": [-30.7, -24.2, -19.8], "ωB97M-V": [-32.3, -25.5, -20.9], "spread": [2.1, 1.8, 1.5]}}}}, "precursor_on_a_full_layer": {"Ru(0001)": {"cell": "1.57 nm², with 252 atoms in the slab and its layer, 2×2 k-points and a cutoff of 540 eV", "not_searched": ["The clean face's reaction Ru(EtCp)₂ → Ru(EtCp)* + EtCp* wasn't searched here."], "whole_molecule": {"held_by": "no bond or hydrogen bond, going by distances", "shortest_distances_Å": {"its H to an inhibitor's H": 2.3}, "height_of_its_Ru_above_the_undisturbed_layer's_highest_heavy_atom_Å": 2.4, "bader_charge_of_the_bound_molecule_e": 0.01, "binding_energy_eV": {"r²SCAN+rVV10": -0.7, "rev-vdW-DF2": -0.6, "optB88-vdW": -0.87, "spread": "0.27 eV (39%)"}, "vibrations": "estimated", "desorption": {"log10_prefactor_per_second_at_250_C": 18.2, "log10_rate_constant_per_second": {"r²SCAN+rVV10": [11.3, 12.6, "at once"], "rev-vdW-DF2": [12.5, "at once", "at once"], "optB88-vdW": [9.2, 10.9, 12.1], "spread": [3.3, null, null]}}}}, "Si₃N₄": {"cell": "1.16 nm², with 169 atoms in the slab and its layer, 1×1 k-points and a cutoff of 540 eV", "whole_molecule": {"held_by": "no bond or hydrogen bond, going by distances", "shortest_distances_Å": {"its Ru to an inhibitor's H": 2.86}, "height_of_its_Ru_above_the_undisturbed_layer's_highest_heavy_atom_Å": -0.1, "bader_charge_of_the_bound_molecule_e": 0.05, "binding_energy_eV": {"r²SCAN+rVV10": -0.96, "rev-vdW-DF2": -0.86, "optB88-vdW": -1.24, "HSE06-D3(BJ)": -0.92, "ωB97M-V": -1.13, "spread": "0.38 eV (40%)"}, "vibrations": "estimated", "desorption": {"log10_prefactor_per_second_at_250_C": 18.2, "log10_rate_constant_per_second": {"r²SCAN+rVV10": [8.2, 10.1, 11.4], "rev-vdW-DF2": [9.3, 11.0, 12.2], "optB88-vdW": [4.8, 7.4, 9.1], "HSE06-D3(BJ)": [8.6, 10.4, 11.7], "ωB97M-V": [6.1, 8.5, 10.0], "spread": [4.5, 3.6, 3.1]}}}, "fastest_reaction_by_r²SCAN+rVV10_at_250_C": {"equation": "[C₄H₁₀O₃Si]H* + Ru(EtCp)₂ → [C₄H₁₀O₃Si]Ru(EtCp)* + EtCpH, where the inhibitor's group is in square brackets", "sort": "an attack at the inhibitor's own O–H", "lengths_at_its_top_Å": {"O–H, parting": 1.3, "H–C, forming": 1.34, "Ru–O, forming": 2.37}, "reaction_energy_with_the_by_product_in_the_gas_eV": {"r²SCAN+rVV10": 2.31, "rev-vdW-DF2": 2.27, "optB88-vdW": 1.9, "HSE06-D3(BJ)": 2.39, "ωB97M-V": 2.28, "spread": "0.49 eV (21%)"}, "desorption_barrier_of_the_by_product_eV": {"r²SCAN+rVV10": 0.83, "rev-vdW-DF2": 0.67, "optB88-vdW": 0.81, "HSE06-D3(BJ)": 0.51, "ωB97M-V": 0.75, "spread": "0.32 eV (39%)"}, "vibrations": "estimated", "log10_prefactor_per_second_at_250_C": 11.6}}}, "precursor_on_a_layer_with_one_molecule_missing": {"Si₃N₄": {"cell": "1.16 nm², with 153 atoms in the slab and its layer, 1×1 k-points and a cutoff of 540 eV", "whole_molecule": {"held_by": "no bond or hydrogen bond, going by distances", "shortest_distances_Å": {"its C to an inhibitor's H": 2.1}, "height_of_its_Ru_above_the_undisturbed_layer's_highest_heavy_atom_Å": -2.0, "bader_charge_of_the_bound_molecule_e": 0.02, "binding_energy_eV": {"r²SCAN+rVV10": -1.25, "rev-vdW-DF2": -1.2, "optB88-vdW": -1.63, "HSE06-D3(BJ)": -1.29, "ωB97M-V": -1.42, "spread": "0.43 eV (34%)"}, "vibrations": "estimated", "desorption": {"log10_prefactor_per_second_at_250_C": 18.2, "log10_rate_constant_per_second": {"r²SCAN+rVV10": [4.6, 7.3, 9.0], "rev-vdW-DF2": [5.3, 7.8, 9.5], "optB88-vdW": [0.2, 3.6, 6.0], "HSE06-D3(BJ)": [4.2, 6.9, 8.7], "ωB97M-V": [2.7, 5.7, 7.7], "spread": [5.1, 4.2, 3.5]}}}, "fastest_reaction_by_r²SCAN+rVV10_at_250_C": {"equation": "[C₄H₁₀O₃Si]H* + Ru(EtCp)₂ → [C₄H₁₀O₃Si]Ru(EtCp)* + EtCpH, where the inhibitor's group is in square brackets", "sort": "an attack at the inhibitor's own O–H", "lengths_at_its_top_Å": {"O–H, parting": 1.28, "H–C, forming": 1.32, "Ru–O, forming": 2.18}, "reaction_energy_with_the_by_product_in_the_gas_eV": {"r²SCAN+rVV10": 1.93, "rev-vdW-DF2": 1.89, "optB88-vdW": 1.56, "HSE06-D3(BJ)": 2.07, "ωB97M-V": 1.98, "spread": "0.51 eV (26%)"}, "desorption_barrier_of_the_by_product_eV": {"r²SCAN+rVV10": 1.91, "rev-vdW-DF2": 1.83, "optB88-vdW": 1.98, "HSE06-D3(BJ)": 1.69, "ωB97M-V": 1.82, "spread": "0.29 eV (15%)"}, "vibrations": "estimated", "log10_prefactor_per_second_at_250_C": 12.5, "notes_on_the_results": {"doubts": ["The search met a form of the layer that lies 0.21 eV below the one that it was given, and its energies count from that."]}}, "other_reactions": [{"equation": "N–H* + Ru(EtCp)₂ → N–Ru(EtCp)* + EtCpH", "doubts": ["Some of these results are doubtful; see the notes after them."], "r²SCAN+rVV10": {"reaction_energy_with_the_by_product_in_the_gas_eV": 2.35}, "notes_on_the_results": {"doubts": ["Its saddle wasn't followed down to the reactants and the products.", "The search met a form of the layer that lies 0.21 eV below the one that it was given, and its energies count from that."]}}], "notes_on_the_results": {"doubts": ["The search met a form of the layer that lies 0.21 eV below the one that it was given, and its energies count from that."]}}}, "comparison": {"about": "These are calculated steps on ideal slabs, and no forecast of whether or where a film grows, even where the methods agree. A rule that we built on such steps called 22 of 50 published cases of selective deposition rightly (44%), where always saying “no selectivity” gets 25. What follows comes from the same states as the rates above. The precursor's uptake is how often an empty site gains it for at least a second. Where the bound molecule stays that long, every collision is assumed to count, less any that a calculated saddle before that state turns back. Otherwise it's the collisions times the chance of its likeliest reaction that leaves its central atom there. It has a range where a product can fall back or carry that atom off, or where the whole molecule, if it ignored its neighbours, would fill most sites but leaves within a second, as the further step that uses that state up takes a second or no time. Where r²SCAN+rVV10 has a by-product leave within that second, its calculated exit is the further step, and gives no range. By our own criterion the inhibitor stays where a lone molecule takes the layer's form within 100 s at 100 Pa, and then can't return to the gas within a second. A form that loses an H to a metal, or an acidic one to a bare metallic nitride's N or a metal's adsorbed O (whose hop to the metal is assumed), stays instead unless it's over 0.2 eV uphill in free energy, with that H adsorbed or gone as H₂ at 0.1 Pa, and always where we lack the H's energy. The layer is then taken to be complete, unless heat removes one of its molecules, or takes one over the top of a scission on a metal (other than a β hydrogen's), within a second, which may only thin it, and the precursor then has no rate. Nor has it where a form that wouldn't last crosses such a top, or loses one of two fragments other than H, sooner than it returns to the gas. Otherwise, where no form stays the surface is taken to be clean, though a few molecules may still break there, and where only another form does, whose layer wasn't calculated, the precursor has no rate. A layer is full by our own cut-off on what a further molecule gains, and a missing molecule's site is as it was before the inhibitor came. Further bonds, cross-links and reactions of a molecule's leftover ligands are left out, and only a few sorts of loss were searched. A form that has given off a by-product is assumed not to return, though on a hydroxylated oxide it might, by taking a neighbouring OH's proton.", "the_inhibitor's_fate": {"Ru(0001)": {"r²SCAN+rVV10": ["stays", "stays", "stays"], "rev-vdW-DF2": ["stays", "stays", "stays but may not fill its layer"], "optB88-vdW": ["stays", "stays", "stays"]}, "Si₃N₄": {"r²SCAN+rVV10": ["stays", "stays", "stays"], "rev-vdW-DF2": ["stays", "stays", "stays"], "optB88-vdW": ["stays", "stays", "stays"], "HSE06-D3(BJ)": ["stays", "stays", "stays"], "ωB97M-V": ["stays", "stays", "stays"]}}, "log10_of_the_precursor's_uptake_on_Ru(0001)_over_that_on_Si₃N₄": {"without the inhibitor": {"r²SCAN+rVV10": [24.2, 20.6, 18.1], "rev-vdW-DF2": [24.3, 20.7, 18.2], "optB88-vdW": [20.4, 17.5, 15.5], "spread": [3.9, 3.2, 2.7]}}, "at_250_C": {"the inhibitor": "By r²SCAN+rVV10, on Ru(0001) the inhibitor stays, and on Si₃N₄ it stays. On Ru(0001) each of its molecules keeps a reactive group on its Si, whose further reactions are left out. On Ru(0001) no rate is given for the layer's loss by H₂. On Si₃N₄ one more molecule would still lower the free energy, by about 0.7 eV, so a real layer may be denser, and may block better. On Si₃N₄ each of its molecules keeps a reactive group on its Si, whose further reactions are left out. The film's own surface is like Ru(0001), so in this model further doses of the inhibitor would fare on the film as they do there.", "without the inhibitor": "By r²SCAN+rVV10, on Ru(0001) the precursor binds by 3.2 eV and stays, and is assumed to be taken up at every collision, which is an upper limit, as any barrier on its way in is left out. On Ru(0001) its bound state already has a bond far longer than in the gas, and so is partly reacted. On Si₃N₄ the precursor is taken up by reacting (N–H* + Ru(EtCp)₂ → N–Ru(EtCp)* + EtCpH), at under 10^-10 s⁻¹. On Si₃N₄ part of that reaction's way has no calculated top, so the rate may be too high. On Si₃N₄ that reaction may have an easier way than the one that is given, so the rate may be too low. Its calculated uptake is at least tenfold faster on Ru(0001) by all 3 methods."}}, "run_times": {"about": "Measured hours of all the calculations that this pair draws on, most of which other records share. A card is a GPU.", "programs": ["dft", "dft", "PET-MAD-S 1.6.0", "dft-python", "simple-dftd3 1.7"], "r²SCAN+rVV10": {"core_hours": 3576.32, "card_hours": 0.31}, "rev-vdW-DF2": {"core_hours": 410.14}, "optB88-vdW": {"core_hours": 364.97}, "HSE06-D3(BJ)": {"core_hours": 68.96, "card_hours": 0.05}, "ωB97M-V": {"core_hours": 253.9, "card_hours": 0.07}, "searches, and other runs": {"core_hours": 1470.4, "card_hours": 0.33}}}